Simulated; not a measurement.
{"formula": "BeO", "space_group": "P4_2/mnm", "property": "point defect", "of": {"defect": "S on O's site"}, "method": {"name": "r²SCAN supercell at one k-point, searched from several starting structures in PBEsol, corrected for its size, and set against HSE06's band edges", "program": "VASP 6.6.1, with our DFT code for the band edges and the permittivity, and pydefect 0.10.1 for the correction", "known_error": "This sort of defect wasn't checked systematically, but donors' levels deeper than 0.1 eV were 0.4 eV from measured ones on average, and anion vacancies' 0.6 eV; formation energies were 0.5 eV off for Schottky and Frenkel pairs, nearly all in halides, and a like calculation of neutral oxygen vacancies was 0.8 eV off."}, "notes": ["Charges from +4 to −2 were calculated, in a supercell of 128 atoms whose images lie 10.7 Å apart. There, at one mean-value k-point, away from Γ, VASP relaxed 22 defect structures with PBEsol, and then, with r²SCAN, the best at each charge that the defect held. A relaxation stops, often at its first step in the second functional, once it is predicted to gain under 4 meV more in the first or 8 meV in the second, and that gain is counted. One that runs out of steps may have up to 50 meV left. The size correction (after Kumagai and Oba) uses a static permittivity of 5.7 to 7.3 by axis.", "The remaining notes are on the crystal's structure and ground state.", "A real form can lie above another if it is made at high pressure or temperature. DFT can also misrank two forms, as r²SCAN puts rutile above anatase, and hcp Co above bcc.", "The gap in r²SCAN is typically 20 to 30% too narrow, by our tests."], "caution": "The crystal's structure or ground state is in some doubt; see the notes after the results.", "structure": {"cell": {"a": 4.604, "c": 2.683}, "sites": [["Be", "4f", 0.1733, 0.1733, 0], ["O", "4g", 0.1889, 0.8111, 0]], "relaxed_in": "r²SCAN", "starting_structure": "a calculated one from the Materials Project"}, "values": {"host_band_gap_eV": 9.14, "stable_charges": [3, 1, 0], "transition_levels": [{"charges": "+3/+1", "above_valence_band_eV": 0.86, "below_conduction_band_eV": 8.28}, {"charges": "+1/0", "above_valence_band_eV": 1.83, "below_conduction_band_eV": 7.31}], "formation_energy_with_fermi_level_at_valence_band_top_eV": {"+4": -0.37, "+3": -0.41, "+2": 0.64, "+1": 1.31, "0": 3.14}, "formation_energy_with_fermi_level_in_mid_gap_eV": 3.14, "growth_for_these_energies": {"favours_the_defect": "most", "chemical_potentials_from_elements_at_0_K_eV": {"S": 0.0, "O": -3.48}, "in_equilibrium_with": ["solid BeS from the Materials Project"]}, "unpaired_electrons": {"+3": 1, "+1": 1, "0": 0}, "capture_of_a_carrier": {"charge_before": 1, "captures": "electron", "zero_phonon_line_eV": 7.31, "relaxation_energy_eV": 1.24, "mean_phonon_energy_meV": 104, "huang_rhys_factor": 11.9, "classical_barrier_to_nonradiative_capture_eV": 7.45, "emission_peak_if_radiative_eV": 6.07, "emission_width_at_300_K_eV": 0.86}}, "ground_state": {"method": "r²SCAN", "program": "our DFT code", "energy_above_hull_meV_per_atom": 15, "magnetic_order": "none"}, "notes_on_the_results": {"notes": ["Aligned by the mean electrostatic potential, HSE06's valence-band top lies 0.88 eV below r²SCAN's, and its conduction-band bottom 0.15 eV above r²SCAN's, whose gap is 8.10 eV with the supercell's settings. Unless it is said below, a deep level stays put while those edges move, so its depth changes by that edge's shift.", "The level (+3/+1) takes more than one electron at once (negative U), and there the charge +2 lies 0.19 eV higher.", "At a charge of 0, it has 4 Be at 1.89 to 1.96 Å, where O had 4 Be at 1.61 to 1.67 Å. At a charge of +1, with one unpaired electron and 57% of the atoms' spin on one S, it has 4 Be at 1.93 to 2.10 Å, where O had 4 Be at 1.61 to 1.67 Å. At a charge of +3, with one unpaired electron and 52% of the atoms' spin on one S, it has 1 O at 1.65 Å and 1 Be at 1.96 Å, where O had 4 Be at 1.61 to 1.67 Å (of which 3 Be are now 2.21 to 2.37 Å away), and lies 0.5 Å off the site, and one Be atom has moved 1.0 Å away from the defect's site.", "At a charge of +4 it or the atoms near it can rearrange, but the best such structure that was found misses being stable by 0.04 eV where it comes nearest: it has 2 O at 1.67 to 1.70 Å, where O had 4 Be at 1.61 to 1.67 Å (of which 4 Be are now 2.21 to 2.53 Å away), and lies 0.8 Å off the site, and 2 Be atoms have moved 1.0 to 1.2 Å away from the defect's site.", "At a charge of +1 the defect can capture an electron from the conduction-band bottom, which frees 7.31 eV. The atoms then move, by 0.9 amu^½ Å in mass-weighted distance, and give 1.24 eV to phonons, so the emission peaks at 6.07 eV. Of that relaxation, 0.41 eV is the correction for the cell's size, mostly for the ions' polarisation beyond it. The motion and its forces are only those within the cell. By the forces that set off that motion, the phonons' mean energy is 104 meV, and so the Huang–Rhys factor is 12. That makes the band 0.85 eV wide at half its height in the cold, and 0.86 eV at 300 K. The two states' parabolas cross 7.4 eV up, which is the classical barrier to capture without light. Any error in HSE06's gap passes into these energies. Stiff modes rule the phonons' mean energy, so the Huang–Rhys factor is a lower bound. In our tests in GaN, this method's emission peaks were 0.15 to 0.9 eV too low.", "O₂ is taken as no richer than at 1000 K and 1 bar, and all else is at 0 K. With the Fermi level less than 0.14 eV above the valence-band top its energy is below zero, so it would form until it had pushed the Fermi level back.", "The size correction reaches 4.8 eV, so the energy at a charge of +4 and +3 is less sure. The level (+3/+1) lies inside r²SCAN's own valence band, and would leave the gap if it moved with that edge to HSE06's. An electron that might trap itself beside it wasn't sought. Only the nearest neighbours are listed, so longer bonds may be left out. HSE06 often makes so wide a gap too narrow, by a few tenths of an eV or, in the widest, by over 2 eV, so levels may lie further from one edge or both than is given, and one just inside the true gap may be missed. The edges' error also passes into the formation energies of charged states, and of those with a shallow or localised carrier.", "The remaining notes are on the crystal's structure and ground state.", "The crystal lies 15 meV per atom above another structure of this formula, a measured one (COD 9008861) in space group P6_3mc."]}, "run_times": {"this_property": ["Our DFT code, r²SCAN single point (8 atoms, 160 k-points): 4 s on 4 vCPUs (AMD EPYC).", "Our DFT code, HSE06 single point with band energies (8 atoms, 108 k-points, bands at 1 k-point): 7 s on 16 vCPUs (AMD EPYC).", "Our DFT code, r²SCAN single point with band energies (8 atoms, 539 k-points, bands at 4 k-points): 5 s on 4 vCPUs (AMD EPYC).", "Our DFT code, r²SCAN DFPT Γ-point phonons, permittivity and Born charges with their ground state (8 atoms, 160 k-points, further k-points of its own for the field's response): 12 s on 4 vCPUs (AMD EPYC).", "pydefect, finite-size charge corrections, 26 runs: 2 to 3 s each on 4 vCPUs, summing to 56 s.", "Its runs, timed or not, include those on the perfect crystal, and any on an element, but not those behind its hull of competing phases."]}}